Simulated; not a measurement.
{"formula": "LiAl3", "space_group": "Pm-3m", "property": "relaxed structure and ground state", "method": {"name": "B3LYP", "program": "dft", "in_general": "The crystal is relaxed with density functional theory in a plane-wave PAW code, using B3LYP, a hybrid functional that was fitted to molecules, with a fifth of exact exchange, with spin. DFT starts from a learned potential's guess (PET-MAD or PET-OMat) where that lies near the starting structure, and from the starting structure too where the guess goes far. A few collinear magnetic orders are tried wherever a moment survives, and the relaxation keeps the starting symmetry unless such an order lowers it. All this is at 0 K, for perfectly ordered crystals, without zero-point energy, spin–orbit coupling, a Hubbard U or long-range dispersion forces. Here r²SCAN relaxes each crystal first and searches its magnetic orders. B3LYP then relaxes it again on a coarser k-mesh, and its energy is corrected to the usual mesh by the change that r²SCAN shows between the two. In HSE06, where we tested it, that leaves an error of about 2 meV per atom in an insulator, and up to 20 in a metal. Where both functionals give a crystal no moments and a gap of over 0.15 eV, and r²SCAN shows that the coarser mesh displaces its structure, that is corrected in the same way."}, "notes": ["B3LYP began from r²SCAN's result, and ran on a coarser k-mesh. Its energy is corrected to the usual mesh by the change that r²SCAN shows between the two, which in a metal leaves it uncertain by 5 to 20 meV per atom."], "values": {"volume_Å3_per_atom": 16.64, "density_g_per_cm3": 2.19, "formation_energy_eV_per_atom": -0.18, "band_gap_eV": 0.0, "magnetic_order": "none"}, "structure": {"cell": {"a": 4.053}, "sites": [["Li", "1a", 0, 0, 0], ["Al", "3c", 0, 0.5, 0.5]], "relaxed_in": "B3LYP", "starting_structure": "a calculated one from the Materials Project", "before_relaxation": {"space_group": "Pm-3m", "cell": {"a": 3.996}, "sites": [["Li", "1a", 0, 0, 0], ["Al", "3c", 0, 0.5, 0.5]]}}, "notes_on_the_results": {"notes": ["Relaxed LiAl₃: space group Pm-3m, 4 atoms in the primitive cell, 16.64 Å³ per atom, 2.19 g/cm³", "Neighbours: Li has 12 Al at 2.87 Å [cuboctahedron]. Al has 4 Li at 2.87 Å and 8 Al at 2.87 Å [cuboctahedron].", "Formation energy: −0.180 eV per atom, from bcc Li (space group Im-3m) and fcc Al (space group Fm-3m).", "Magnetism: no moments.", "r²SCAN had relaxed the crystal to 16.01 Å³ per atom.", "Band gap (B3LYP): none, so it is a metal."]}, "run_times": {"this_calculation": ["r²SCAN single point, 5 runs (4 atoms): from 3 s (128 k-points, spin-polarised) to 5 s (500 k-points, spin-polarised, light settings) on 4 vCPUs, summing to 19 s.", "r²SCAN relaxation, 2 runs (4 atoms): 7 s (3,456 k-points, 4 steps) and 8 s (686 k-points, 3 steps) on 4 vCPUs (Intel Xeon).", "B3LYP relaxation (4 atoms, 500 k-points, 4 steps): 28 s on 16 vCPUs (AMD EPYC).", "Together these used 9.7 vCPU-minutes."]}}